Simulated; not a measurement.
{"formula": "Na4AlSbO6", "space_group": "C2", "property": "refractive index and optical absorption", "method": {"name": "r²SCAN by independent particles, moved to HSE06's gap, without excitons, local fields, phonons or spin–orbit coupling", "program": "dft", "known_error": "In our tests on 54 crystals with direct gaps over 1.2 eV, it missed the refractive index measured below the gap by 3% on average, while Abbe numbers were about a quarter too high, and absorption near the edge was often only half the measured."}, "notes": ["The remaining notes are on the crystal's structure and ground state.", "The gap in r²SCAN is typically 20 to 30% too narrow, by our tests."], "values": {"refractive_index_at_long_wavelengths": 1.71, "electronic_permittivity": 2.93, "refractive_index_at_589_nm": 1.73, "refractive_index_at_589_nm_by_polarisation": {"perpendicular to the ab plane": 1.7, "along b": 1.75, "along a": 1.75}, "birefringence_at_long_wavelengths": 0.042, "birefringence_at_589_nm": 0.045, "abbe_number": 45, "onset_of_direct_absorption_at_1_per_μm_eV": 5.2, "onset_above_band_gap_eV": 0.12, "onset_of_direct_absorption_at_10_per_μm_eV": 5.6, "direct_absorption_at_589_nm_per_μm": 0, "efficiency_of_an_ideal_solar_cell_0.5_μm_thick_by_direct_absorption_percent": 0.0}, "structure": {"cell": {"a": 5.307, "b": 9.189, "c": 5.678, "beta": 108.54}, "sites": [["Na", "2a", 0, 0, 0], ["Na", "2a", 0, 0.3141, 0], ["Na", "2a", 0, 0.6641, 0], ["Na", "2b", 0, 0.1578, 0.5], ["Al", "2b", 0, 0.8256, 0.5], ["Sb", "2b", 0, 0.4907, 0.5], ["O", "4c", 0.1936, 0.6609, 0.7031], ["O", "4c", 0.238, 0.8444, 0.2972], ["O", "4c", 0.2471, 0.4685, 0.2968]], "relaxed_in": "r²SCAN", "starting_structure": "a calculated one from the Open Quantum Materials Database"}, "ground_state": {"method": "r²SCAN", "program": "dft", "energy_above_hull_meV_per_atom": 20, "magnetic_order": "none"}, "notes_on_the_results": {"notes": ["Every transition is moved up by 1.02 eV, which makes the least direct gap 5.18 eV, as in HSE06. The band gap in HSE06 is 5.08 eV, and without phonons nothing is absorbed between the two.", "The transition across r²SCAN's least direct gap, at Γ, is allowed: its Kane energy 2|p|²/m is 3.43 eV, as a mean over polarisations. That is summed over the 2 transitions within about 0.03 eV of the lowest. Another strong transition lies only 0.05 eV higher, and isn't counted.", "The polarisations' onsets lie close together: their spread, from where one reaches 1 per μm to where all do, is 0.03 eV.", "Up to 12 eV, the mean ε₂, smoothed by 0.1 eV, has peaks of 1.9 at 6.9 eV and 4.8 at 10.3 eV.", "The onsets share the error of HSE06's gap. In our tests on crystals other than halides to which it gave 4 to 6 eV, HSE06 missed 14 measured band gaps by 0.4 eV on average, nearly always too narrow, and 28 edges of absorption by as much, either way."]}, "run_times": {"this_property": ["HSE06 single point with band energies (12 atoms, 36 k-points, bands at 4 k-points): 30 s on 16 vCPUs (Intel Xeon).", "r²SCAN single point with independent-particle optics (12 atoms, 135 k-points, 77 bands, k·p interpolation between the k-points): 68 s on 4 vCPUs (Intel Xeon).", "r²SCAN single point with independent-particle optics (12 atoms, 135 k-points, 1 k-point for the optics, 20 empty bands): 24 s on 4 vCPUs (Intel Xeon).", "Together these used 14 vCPU-minutes."]}}